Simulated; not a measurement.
{"formula": "AgI", "space_group": "F-43m", "property": "infrared spectrum", "method": {"name": "r²SCAN+rVV10, from the harmonic vibrations at Γ and the Born charges, with the response to a field in r²SCAN", "program": "dft", "known_error": "In our tests of r²SCAN on 200 measured infrared and Raman lines of 41 crystals, half of the frequencies were within 1.6% and nine in ten within 7%, soft ones worst, but no intensity was compared with a measurement."}, "notes": ["By symmetry, the optical modes are T2, seen in both Raman and infrared spectra.", "The lines are at their harmonic, transverse frequencies. Stability away from Γ wasn't calculated. Intensities are areas, averaged over directions and for a mole of the formula as it's written. A relative one has the largest as 100. Only the main shares of the kinetic energy are given.", "The values leave out spin–orbit coupling.", "The remaining notes are on the crystal's structure and ground state.", "A real form can lie above another if it is made at high pressure or temperature. DFT can also misrank two forms, as r²SCAN puts rutile above anatase, and hcp Co above bcc.", "r²SCAN+rVV10 puts Cu's and Ag's filled d levels too high, so such a compound's gap is typically 1 to 2 eV too narrow, and can close.", "With spin–orbit coupling a gap in r²SCAN+rVV10 is usually too narrow, so it needn't be nearer the real one than the gap without."], "structure": {"cell": {"a": 6.518}, "sites": [["Ag", "4a", 0, 0, 0], ["I", "4c", 0.25, 0.25, 0.25]], "relaxed_in": "r²SCAN+rVV10", "starting_structure": "a measured one from the Crystallography Open Database"}, "values": {"infrared_active_lines": 1, "strongest_line_cm-1": 104, "its_intensity_km_per_mol": 72.3, "total_intensity_km_per_mol": 72.3, "highest_polar_longitudinal_frequency_cm-1": 120, "lines": [{"frequency_cm-1": 104, "symmetry": "T2", "relative_intensity": 100, "raman_active": true, "kinetic_energy": "Ag 54%, I 46%"}]}, "measured": ["Measured on AgI (β, wurtzite, P63mc): zone-centre LO phonon 124 cm⁻¹ (single crystal, E1).", "Measured on AgI (β, wurtzite, P63mc): zone-centre LO phonon 124 cm⁻¹ (single crystal, A1).", "Measured on AgI (β, P63mc): zone-centre LO phonon 124 cm⁻¹ (single crystal, 80 K, A1, Raman)."], "ground_state": {"method": "r²SCAN+rVV10", "program": "dft", "energy_above_hull_meV_per_atom": 22, "magnetic_order": "none"}, "notes_on_the_results": {"notes": ["The Born charges, as means over directions and each element's atoms, are 1.20 for Ag and −1.20 for I. A flat surface's strongest phonon polariton, at which the permittivity is −1, lies at 117 cm⁻¹.", "The remaining notes are on the crystal's structure and ground state.", "The crystal lies 22 meV per atom above another structure of this formula, one from the Materials Project in space group P6_3mc."]}, "run_times": {"this_property": ["r²SCAN+rVV10 finite-difference Γ-point phonons with their ground state (2 atoms, 6×6×6 k-mesh): 13 s on 4 vCPUs (AMD EPYC).", "r²SCAN DFPT permittivity and Born charges with their ground state (2 atoms, 6×6×6 k-mesh, 8×8×8 k-mesh for the density and further k-points of its own for the field's response): 17 s on 4 vCPUs (AMD EPYC).", "Together these used 2.0 vCPU-minutes."]}}